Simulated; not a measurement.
{"film": "amorphous In–Ga oxide (In:Ga = 1:1)", "defect": "none", "method": "Plane-wave PAW DFT in VASP 6.6.1, with the potentials In_d, Ga_d_GW, Zn, O and H, at 450 eV, in a periodic amorphous cell of about 72 metal atoms, made self-consistent at the one k-point (¼, ¼, ¼). Each run begins with a rough one in PBEsol, which in a charged cell gives a BRMIX warning, as it starts from neutral atoms. Every run is a single point at a structure that r²SCAN relaxed in our DFT code, in a cell that a learned potential had quenched. r²SCAN and LAK are meta-GGAs, and HSE06 is a screened hybrid. A quadrupole coupling, as NMR sees it, is C_Q = eQV_zz/h, where V_zz is the largest principal value in size of the electric field gradient at the nucleus, with the atoms at rest and no spin. η is that tensor's asymmetry, from 0 to 1, and near 1 the sign of C_Q means little. Q is 2.85783 for ²H, −25.58 for ¹⁷O, 772 for ¹¹⁵In, 107 for ⁷¹Ga and 122 for ⁶⁷Zn, in mb (Pyykkö, Mol. Phys. 116, 1328, 2018), the last good to 8%. The cores are frozen, so their polarisation is left out. Semicore r²SCAN frees the s and p shells under the metals' d shells, with their _sv_GW potentials at 520 eV. In, Ga and Zn count as bonded to O within 2.65, 2.35 and 2.5 Å, and to H within 2.45, 2.2 and 2.25, and H to O within 1.3.", "film's_making": "The film is modelled by 8 cubic, periodic and stoichiometric cells of 180 atoms, with no surface and no hydrogen of their own. A learned potential cooled each from a melt, at 10 K/ps from 1,900 to 700 K, at no pressure. r²SCAN relaxed the cells to zero pressure, though a cube keeps a shear stress of about 1 GPa, and aged them: it put a vacancy (neutral, and +2) or a proton at each O, or a hydride beside each metal atom, relaxed, undid that and relaxed again, and kept any form that was over 0.04 eV lower with no O–O or metal–metal bond. A wider search can still find lower ones. A sputtered or ALD film isn't made so, and its structure may differ.", "known_errors": "Against PySCF's r²SCAN with all electrons in 11 small molecules, the gradients at In, Ga and Zn were on average 10 to 12% too small with the usual potentials, and 2 to 4% with semicore ones, which free the next s and p shells. With either they were about 4% too small at O, and 3% too large at H. In four cells of amorphous InGaZnO₄, semicore potentials raised In's by 10%, Ga's by 9% and Zn's by 4%. No value here is corrected for that. In five defects' cells with the usual potentials, a cutoff of 600 eV or four k-points moved an element's in r²SCAN by under 1% on average. No larger cell was tried, and no second code has repeated a film.", "lab_check": "Against seven measured couplings of Zn, Ga and O in crystalline oxides and hydroxides, r²SCAN's median miss was 20%, which misses our bar of 15%, LAK's 20% and HSE06's 18%. r²SCAN's were 20 to 26% too small at three Ga, 43% at the one Zn, and up to 17% too large at three O. With semicore potentials, which we tried afterwards, its median miss was 18%. We found none at In or H, or in a film.", "summary_of": "Quadrupole couplings", "density_g/cm³": 6.02, "cells": 8, "the mean size of ¹¹⁵In's C_Q over a cell's atoms, in MHz": {"values": 8, "mean": {"r²SCAN": 215, "LAK": 213, "HSE06": 226, "semicore r²SCAN": 233}, "standard_deviation": {"r²SCAN": 10, "LAK": 10, "HSE06": 10, "semicore r²SCAN": 11}, "least": {"r²SCAN": 193, "LAK": 192, "HSE06": 203, "semicore r²SCAN": 211}, "most": {"r²SCAN": 228, "LAK": 226, "HSE06": 240, "semicore r²SCAN": 249}}, "the mean size of ¹⁷O's C_Q over a cell's atoms, in MHz": {"values": 8, "mean": {"r²SCAN": 4.19, "LAK": 3.92, "HSE06": 4.37, "semicore r²SCAN": 4.19}, "standard_deviation": {"r²SCAN": 0.18, "LAK": 0.17, "HSE06": 0.19, "semicore r²SCAN": 0.18}, "least": {"r²SCAN": 3.92, "LAK": 3.66, "HSE06": 4.1, "semicore r²SCAN": 3.92}, "most": {"r²SCAN": 4.43, "LAK": 4.12, "HSE06": 4.62, "semicore r²SCAN": 4.43}}, "the mean size of ⁷¹Ga's C_Q over a cell's atoms, in MHz": {"values": 8, "mean": {"r²SCAN": 16.6, "LAK": 16.7, "HSE06": 17.2, "semicore r²SCAN": 18.0}, "standard_deviation": {"r²SCAN": 0.8, "LAK": 0.9, "HSE06": 0.9, "semicore r²SCAN": 0.9}, "least": {"r²SCAN": 15.3, "LAK": 15.3, "HSE06": 15.9, "semicore r²SCAN": 16.6}, "most": {"r²SCAN": 17.6, "LAK": 17.7, "HSE06": 18.2, "semicore r²SCAN": 19.1}}}